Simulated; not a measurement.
{"formula": "MgNiCo5O12", "space_group": "P1", "property": "magnetic ground state among collinear orders", "method": {"name": "r²SCAN+U+rVV10 (U = 2.4 eV on Ni and 2.3 eV on Co)", "program": "dft", "known_error": "On oxides and halides with a U in our tests, it told rightly whether a magnet has a net moment or is an antiferromagnet in 158 of 184, missed measured ordered moments by 0.3 μB on average, and gave an order to 10 of 11 that really have none. Its competing phases and elements may have used any of our builds. Put on one zero, their energies agreed within 0.13 meV per atom in nine of ten, but about one magnetic run in fifty ended in another state."}, "notes": ["The moments are spins alone, and a site's is that within a sphere whose radius is about 0.4 of its atom's shortest bond.", "A label such as Co2 counts that element's sites, in the structure's order.", "In our tests on oxides, the gap in r²SCAN with a U missed measured ones by 0.5 eV on average, and was about as often too wide as too narrow."], "caution": "Some of these results are doubtful; see the notes after them.", "structure": {"cell": {"a": 4.824, "b": 4.824, "c": 9.338, "alpha": 85.01, "beta": 80.09, "gamma": 59.95}, "sites": [["Mg", "1a", -0.0838, 0.165, -0.0031], ["Ni", "1a", 0.3397, 0.1619, 0.7364], ["Co", "1a", 0.1618, 0.4978, 0.2587], ["Co", "1a", 0.4953, 0.8309, 0.2604], ["Co", "1a", 0.6708, 0.4965, 0.735], ["Co", "1a", 0.8223, 0.1647, 0.2784], ["Co", "1a", 1.0064, 0.8262, 0.732], ["O", "1a", 0.1818, 0.1623, 0.1551], ["O", "1a", 0.1369, 0.8237, 0.3643], ["O", "1a", 0.2898, 0.8403, 0.8449], ["O", "1a", 0.3688, 0.4935, 0.6342], ["O", "1a", 0.4523, 0.1605, 0.3645], ["O", "1a", 0.5479, 0.4833, 0.1543], ["O", "1a", 0.7046, 0.8327, 0.6341], ["O", "1a", 0.645, 0.1574, 0.844], ["O", "1a", 0.7909, 0.5087, 0.3656], ["O", "1a", 0.8605, 0.8488, 0.155], ["O", "1a", 1.0442, 0.1593, 0.6341], ["O", "1a", 0.9726, 0.4851, 0.8447]], "relaxed_in": "r²SCAN+U+rVV10 (U = 2.4 eV on Ni and 2.3 eV on Co)", "starting_structure": "a calculated one from the Materials Project"}, "values": {"magnetic_order": "antiferromagnetic", "kind_of_order_is_decided_in_this_method": true, "net_moment_μB_per_formula_unit": 0.0, "site_moments_μB": {"Co2": [1.03, -1.03], "Co4": [0.96, -0.96], "Co5": [0.99, -0.99], "O2": [0.04, -0.04], "O6": [0.03, -0.03], "O9": [0.03, -0.03], "O11": [0.05, -0.05]}, "list_of_orders": [{"order": "the ground state's order (spins opposed in 2/3 of the Co2–Co4 pairs at 2.79 Å, none of the Co4–Co5 pairs at 4.48 Å, all of the Co2–Co5 pairs at 4.64 Å and all at 5.12 Å)", "energy_meV_per_magnetic_atom": -14.0}, {"order": "spins opposed in 2/3 of the Co2–Co4 pairs at 2.79 Å, none of the Co4–Co5 pairs at 4.48 Å, all of the Co2–Co5 pairs at 4.64 Å and none at 5.12 Å", "energy_meV_per_magnetic_atom": -14.0}, {"order": "spins opposed in 2/3 of the Co2–Co4 pairs at 2.79 Å, all of the Co4–Co5 pairs at 4.48 Å, all of the Co2–Co5 pairs at 4.64 Å and all at 5.12 Å", "energy_meV_per_magnetic_atom": -13.9}, {"order": "spins opposed in all of the Co2–Co4 pairs at 2.79 Å, all of the Co4–Co5 pairs at 4.48 Å, none of the Co2–Co5 pairs at 4.64 Å and none at 5.12 Å", "energy_meV_per_magnetic_atom": -12.9}, {"order": "parallel spins", "energy_meV_per_magnetic_atom": 0}]}, "ground_state": {"method": "r²SCAN+U+rVV10", "program": "dft", "energy_above_hull_meV_per_atom": 139}, "notes_on_the_results": {"notes": ["By their coarse meshes of k-points, the list's energies can be several meV off.", "The crystal's relaxation moved far from the starting structure.", "The crystal's structure is within 0.1 Å of space group Cm.", "Spins are opposed in 2/3 of the Co2–Co4 pairs at 2.79 Å. The spins form (012) layers 1.2 to 1.9 Å apart, two up and two down.", "This is the lowest state found from 39 collinear starts. The list's distances and energies, per magnetic atom, are from rougher runs with fewer k-points, on the structure relaxed from parallel spins. With the two compared states relaxed and with the full k-points, this state lies 14.7 meV per magnetic atom below parallel spins. The list leaves out further states, from −13.8 up. The atoms that count as magnetic here are 3/5 of the Co.", "The electrons with a U may settle in several states, and this is the lowest that a search found in this cell. A run that starts from free atoms' orbitals, with high parallel spins, ends instead in another insulating state with moments of 2.9 μB. That lies 196 meV per atom above the lowest state that a search of the orbitals finds, with both on a starting guess that a learned potential had relaxed and DFT hadn't."]}}